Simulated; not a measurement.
{"formula": "Pd2AuZn6", "space_group": "P-62m", "property": "Mössbauer parameters", "of": {"nucleus": "197Au"}, "method": {"name": "r²SCAN", "program": "dft", "known_error": "Those of linear gold(I) were 11 to 38% too small, and those of square-planar gold(III) up to 1.9 mm/s off, most of all where the measured one is near zero."}, "notes": ["Spin–orbit coupling is left out, which can move the gradients at and beside Au. In our tests it moved some heavy elements' by next to nothing, and Bi's in Bi₂Se₃ by over half.", "The line was fitted to shifts from −1.47 to +2.45 mm/s, so one outside that range may be further off."], "values": {"sites": {"Au": {"isomer_shift_mm_per_s": null, "quadrupole_splitting_mm_per_s": -0.32, "Vzz_1e21_V_per_m2": -3.03, "asymmetry": 0, "Vzz_axis": "along c (towards a neighbouring Au)"}}}, "structure": {"cell": {"a": 7.383, "c": 2.801}, "sites": [["Pd", "2c", "1/3", "2/3", 0], ["Au", "1b", 0, 0, 0.5], ["Zn", "3f", 0.3073, 0, 0], ["Zn", "3g", 0.625, 0, 0.5]], "relaxed_in": "r²SCAN", "starting_structure": "a calculated one from the Alexandria database"}, "ground_state": {"method": "r²SCAN", "program": "dft", "energy_above_hull_meV_per_atom": 70, "magnetic_order": "none"}, "notes_on_the_results": {"notes": ["The parameters are for atoms at rest. Velocities are for the γ ray of 77.3 keV. The splitting has the sign of eQVzz, for the ground level's tabulated quadrupole moment Q of +547 mb (Stone, IAEA, INDC(NDS)-0833, 2021).", "At Au the isomer shift comes out as +3.27 mm/s.", "At Au, a coarser mesh of k-points changes the quadrupole splitting by 0.07 mm/s.", "By Löwdin's projections in the DFT code, Au's d orbitals hold 9.77 electrons, and dxy + dx²−y² − (dxz + dyz)/2 − dz² is 0.00, with z along the axis of Vzz. These counts move charge from anions to cations, so they compare only between sites with like neighbours, and to about 0.03 electron. A positive imbalance makes Vzz more positive, but uneven p orbitals, which aren't counted, often outweigh it.", "The isomer shift is against a source in Pt, from the density at the nucleus by a straight line that is fitted to the measured shifts of 12 sites. It misses those by nearly a fifth of their range, so the shift isn't given as a value."]}, "run_times": {"this_property": ["r²SCAN single point with electric field gradients (9 atoms, 3,509 k-points): 1.7 min on 4 vCPUs (Intel Xeon).", "r²SCAN single point with electric field gradients on a coarser k-mesh as a check (9 atoms, 1,863 k-points): 33 s on 4 vCPUs (Intel Xeon).", "r²SCAN single point (9 atoms, 882 k-points): 41 s on 4 vCPUs (AMD EPYC).", "Together these used 12 vCPU-minutes."]}}